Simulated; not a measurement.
{"formula": "ScPd15Zn4", "space_group": "P4/mmm", "property": "Bader charges", "method": {"name": "r²SCAN, with Bader's analysis of the density", "program": "our DFT code", "known_error": "In our tests on over 100 crystals, our DFT code's and VASP's mean charges of an element differed by 0.01 e in the median, and by about 0.3 e at most, in perchlorates, where our DFT code's match a calculation with all the electrons."}, "notes": ["Sites are numbered by element in the order of the structure's list, and are given only where an element's atoms differ by 0.05 e or more.", "A Bader charge is not an oxidation state: in a salt it's usually smaller, and in an alloy it also counts how the atoms share the space.", "Our own script averages the atoms' charges, and gives any maximum of the density on a bond between two like atoms of a non-metal or metalloid to those atoms.", "Electrons between the atoms, as in an electride, count as an atom's unless the density has a maximum there."], "structure": {"cell": {"a": 3.902, "c": 19.405}, "sites": [["Sc", "1a", 0, 0, 0], ["Pd", "1c", 0.5, 0.5, 0], ["Pd", "2e", 0, 0.5, 0.5], ["Pd", "2h", 0.5, 0.5, 0.2034], ["Pd", "2h", 0.5, 0.5, 0.4019], ["Pd", "4i", 0, 0.5, 0.1047], ["Pd", "4i", 0, 0.5, 0.3031], ["Zn", "2g", 0, 0, 0.2056], ["Zn", "2g", 0, 0, 0.401]], "relaxed_in": "r²SCAN", "starting_structure": "a calculated one from the Alexandria database"}, "values": {"mean_charges_e": {"Sc": 1.67, "Pd": -0.26, "Zn": 0.57}, "charges_of_unlike_sites_e": {"Pd1": -0.55, "Pd2": -0.19, "Pd3": -0.19, "Pd4": -0.19, "Pd5": -0.37, "Pd6": -0.2}, "mean_basin_volumes_Å3": {"Sc": 9.7, "Pd": 16.0, "Zn": 11.2}}, "ground_state": {"method": "r²SCAN", "program": "our DFT code", "energy_above_hull_meV_per_atom": 49, "magnetic_order": "none"}, "run_times": {"this_property": ["Our DFT code, r²SCAN single point with Bader charges (20 atoms, 864 k-points): 70 s on 16 vCPUs (Intel Xeon)."]}}